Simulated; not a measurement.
{"formula": "ZnSe", "space_group": "F-43m", "property": "Raman spectrum", "method": {"name": "harmonic modes at Γ, from force constants, Born charges and Raman tensors by perturbation theory in r²SCAN, with Placzek's formula for a powder's areas at 532 nm and 300 K, off resonance", "program": "The DFT code for the Raman tensors, 0.2.0 for the vibrations, the Born charges and the permittivity, and 0.2.0 for the crystal's structure, with our own scripts for the modes, their symmetries and their areas", "known_error": "In our tests on 40 insulators, half of 110 measured Raman lines were met within 1.4%, and nine in ten within 7%; the line of largest area was the one that is measured strongest in 8 of 10 crystals (whose spectra we took from memory), and no efficiency was set against a measured one."}, "notes": ["Stability away from Γ wasn't calculated.", "The remaining notes are on the crystal's structure and ground state.", "The gap in r²SCAN is typically 20 to 30% too narrow, by our tests."], "caution": "Some of these results are doubtful; see the notes after them.", "values": {"lines_allowed_by_symmetry": 1, "strongest_line_cm-1": 204, "strongest_line_percent_of_area": 100, "strongest_line_efficiency_1e-9_per_cm_per_sr": 13, "total_efficiency_1e-9_per_cm_per_sr": 13, "lines": [{"frequency_cm-1": 204, "symmetry": "T2", "area_percent_of_strongest": 100, "kinetic_energy_and_motion": "Zn 55%, Se 45%"}], "optical_modes_by_where_symmetry_allows_them": {"Raman and infrared": "T2"}, "mean_electronic_permittivity": 6.41}, "measured": ["The measured highest Raman-active phonon that isn't an LO mode is 205 cm⁻¹, at room temperature, by Raman scattering, on a film (Lin et al., Journal of Applied Physics, 2007).", "A measured frequency includes anharmonicity, which a harmonic one leaves out, and a mode that the measurement doesn't see can lie higher.", "Measured: electronic permittivity 5.9 (cubic).", "Measured: electronic permittivity 5.7.", "Measured: electronic permittivity 5.9."], "structure": {"cell": {"a": 5.666}, "sites": [["Zn", "4a", 0, 0, 0], ["Se", "4c", 0.25, 0.25, 0.25]], "relaxed_in": "r²SCAN", "starting_structure": "a measured one from the Crystallography Open Database"}, "ground_state": {"method": "r²SCAN", "program": "dft", "energy_above_hull_meV_per_atom": 0, "magnetic_order": "none"}, "notes_on_the_results": {"notes": ["With a least direct gap of only 1.86 eV in r²SCAN, the Raman strengths are rough, and in our test a gap of 1.2 eV gave ZnO the wrong strongest line. They grow fast as a gap narrows, so any error in the gap shows in them, and a laser of 2.33 eV that is near the real gap, or above it, gives other strengths, by resonance.", "Polar modes are given at their transverse frequencies, with only the Raman area that is scattered near those. Their longitudinal and oblique waves scatter at other frequencies, up to 248 cm⁻¹, and are left out of the lines, the total and the shares.", "The structure was relaxed with older ones. The vibrations, the Born charges and the permittivity have the older ones too."]}, "run_times": {"this_property": ["r²SCAN DFPT Γ-point phonons, permittivity and Born charges with their ground state (2 atoms, 7×7×7 k-mesh, 8×8×8 k-mesh for the field's response in a reduced basis): 31 s on 4 vCPUs (Intel Xeon).", "r²SCAN DFPT Raman tensors and χ⁽²⁾ with their ground state (2 atoms, 6×6×6 k-mesh, further k-points of its own for the field's response): 24 s on 16 vCPUs (Intel Xeon).", "Together these used 8.3 vCPU-minutes."]}}